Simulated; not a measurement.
{"formula": "W2Fe", "space_group": "I4/mcm", "property": "relaxed structure and formation energy", "method": {"name": "r²SCAN", "program": "dft", "known_error": "On alloys and other crystals with few anions or none in our tests, it missed measured formation enthalpies by 0.05 eV per atom and volumes by 1.5% on average. Its competing phases and elements may have used any of our builds. Put on one zero, their energies agreed within 0.13 meV per atom in nine of ten, but about one magnetic run in fifty ended in another state."}, "notes": ["A learned potential took the relaxation's first steps, and DFT finished it. No distortion of lower symmetry was looked for, except any that an order of spins or orbitals brings, so the crystal may be unstable against one.", "The values with spin–orbit coupling rest on a further run, with no atom moved. All the others leave it out.", "The hull is built from a list of measured and predicted phases of these elements, in the same method. Most of those were relaxed by a learned potential and then loosely by DFT, which in a few left the potential's cell as it was.", "In our tests the cohesive energies of 22 transition metals missed by 0.4 eV per atom on average, and a compound carries its elements' errors in proportion.", "The states at the Fermi level are averaged over about 0.1 eV.", "The formation energy is relative to bcc W and ferromagnetic bcc Fe.", "r²SCAN puts the magnetic metals Cr, Fe and Co too low in energy beside many of their compounds, so one that has been made can seem unstable, most of all where that element is among its competing phases. In our tests, the formation energies of CoSb, Co₂P, Zr₂Co, HfCo₂, FeGe, FeSi and Cr₃Si lay about 0.1 to 0.2 eV per atom above measured ones, but those of Pt's alloys with Cr or Fe (CrPt₃, FePt, FePt₃ and Fe₃Pt) lay about as far below."], "values": {"formation_energy_eV_per_atom": 0.263, "energy_above_hull_meV_per_atom": 263, "cohesive_energy_eV_per_atom": 6.6, "band_gap_eV": 0.0, "states_at_fermi_level_per_eV_per_atom": 0.65, "unenhanced_sommerfeld_coefficient_mJ_per_K2_per_mol_of_atoms": 1.52, "density_g_per_cm3": 16.68, "volume_Å3_per_atom": 14.06, "magnetic_order": "none", "formation_energy_with_spin_orbit_eV_per_atom": 0.267, "band_gap_with_spin_orbit_eV": 0.0, "states_at_fermi_level_with_spin_orbit_per_eV_per_atom": 0.66, "dimensions_of_bonding": 3, "is_polar": false, "nearest_neighbours_Å": {"Fe–Fe": 2.42, "W–Fe": 2.52}, "neighbours": {"W": "4 Fe at 2.52 Å and 11 W at 2.68 to 3.13 Å", "Fe": "2 Fe at 2.42 Å and 8 W at 2.52 Å"}, "lowest_mixture_of_other_formulas": [{"formula": "W", "share_of_atoms": 0.667}, {"formula": "Fe", "share_of_atoms": 0.333}], "energy_above_that_mixture_meV_per_atom": 263}, "structure": {"cell": {"a": 5.899, "c": 4.848}, "sites": [["W", "8h", 0.1606, 0.6606, 0], ["Fe", "4a", 0, 0, 0.25]], "relaxed_in": "r²SCAN", "before_relaxation": {"source": "a calculated one from the Alexandria database", "space_group": "I4/mcm", "cell": {"a": 5.962, "c": 4.848}, "sites": [["W", "8h", 0.1599, 0.6599, 0], ["Fe", "4a", 0, 0, 0.25]]}}, "notes_on_the_results": {"notes": ["Another structure of this formula, one built by analogy with a form of W₂Os, in space group P4_2/mnm, lies 123 meV per atom below the crystal. That structure has a formation energy of 0.140 eV per atom and 14.4 Å³ per atom, and is listed with 30 atoms in its primitive cell. On its own mesh of k-points, that structure's gap is zero in r²SCAN.", "No lower state came from starting with parallel or opposed spins."]}, "run_times": {"relaxation_and_ground_state": ["The learned potential PET-OMat, first guess at the structure, which DFT may not use (6 atoms): 7 s on 4 vCPUs (AMD EPYC).", "r²SCAN single point, 16 runs: from 8 s (6 atoms, 432 k-points, light settings) to 61 s (12 atoms, 180 k-points, spin-polarised, light settings) on 4 vCPUs (Intel Xeon), summing to 5.9 min.", "r²SCAN single point, 4 runs (spin-polarised, light settings): from 18 s (24 atoms, 108 k-points) to 22 s (12 atoms, 180 k-points) on 16 vCPUs (Intel Xeon), summing to 78 s.", "r²SCAN relaxation, 3 runs (6 atoms): from 20 s (8×8×8 k-mesh, 6 steps) to 67 s (360 k-points, spin-polarised, 10 steps) on 4 vCPUs (Intel Xeon), summing to 2.5 min.", "r²SCAN relaxation, 2 runs (12 atoms, 180 k-points, spin-polarised): 26 s (7 steps) and 60 s (9 steps) on 16 vCPUs (Intel Xeon).", "r²SCAN single point with band energies (6 atoms, 8×8×8 k-mesh, bands at 248 k-points): 26 s on 4 vCPUs (Intel Xeon).", "r²SCAN single point with density of states (6 atoms, 6×6×6 k-mesh, 12×12×12 k-mesh for the density of states): 17 s on 4 vCPUs (Intel Xeon).", "r²SCAN+SOC single point with density of states (6 atoms, 6×6×6 k-mesh, 12×12×12 k-mesh for the density of states): 12 s on 16 vCPUs (Intel Xeon).", "Together these used 84 vCPU-minutes."]}}